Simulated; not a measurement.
{"formula": "CePtH", "space_group": "Cmcm", "property": "electric field gradients and quadrupole couplings", "method": {"name": "r²SCAN", "program": "dft", "known_error": "These runs use the DFT code's usual PAW data, as the ground state did."}, "notes": ["The gradients are for atoms at rest. Vzz is the tensor's principal value of largest size. A coupling is the size of eQVzz/h, for the isotope's tabulated quadrupole moment Q (Stone, IAEA, INDC(NDS)-0833, 2021).", "Spin–orbit coupling is left out, which can move the gradients at and beside Ce and Pt. In our tests it moved some heavy elements' by next to nothing, and Bi's in Bi₂Se₃ by over half.", "We haven't compared a gradient at Pt with measurement, so the known error doesn't cover it.", "The gradients are those of the magnetic state, whose order, uneven filling of the orbitals or slight distortion can give a site a gradient or an asymmetry that the structure's symmetry forbids. Where it makes a site's atoms differ, the largest is given. An NQR line leaves out the hyperfine field of that order, which would split it.", "Our tests had no ²H.", "The remaining notes are on the crystal's structure and ground state.", "r²SCAN leaves the 4f electron of trivalent Ce at the Fermi level, which can make an insulator a metal. A partly filled 4f shell has several states in r²SCAN, and a calculation can end in one that is up to 0.1 eV per atom above the lowest.", "r²SCAN can give a metal moments that are too large, or that the real one lacks, and can choose the wrong order."], "caution": "Some of these results are doubtful; see the notes after them.", "structure": {"cell": {"a": 3.871, "b": 12.454, "c": 4.165}, "sites": [["Ce", "4c", 0, 0.1478, 0.25], ["Pt", "4c", 0, 0.4293, 0.25], ["H", "4c", 0, 0.7564, 0.25]], "relaxed_in": "r²SCAN", "starting_structure": "a calculated one from the Alexandria database"}, "values": {"sites": {"Ce": {"Vzz_1e21_V_per_m2": null}, "Pt": {"Vzz_1e21_V_per_m2": 30.3, "asymmetry": 0.32, "Vzz_axis": "along a"}, "H": {"Vzz_1e21_V_per_m2": -0.08, "asymmetry": 0.26, "isotope": "2H", "quadrupole_coupling_size_MHz": 0.0058, "highest_NQR_line_MHz": 0.0047}}}, "ground_state": {"method": "r²SCAN", "program": "dft", "energy_above_hull_meV_per_atom": 41, "magnetic_order": "ferromagnetic", "kind_of_order_is_decided_in_this_method": false}, "notes_on_the_results": {"notes": ["In 10²¹ V/m², Vzz comes out as −2.92 (asymmetry 0.94) at Ce. That isn't given as a value, since the f shell may be partly filled, and this calculation can't be relied on for which of its orbitals are filled.", "By Löwdin's projections in the DFT code, Pt's d orbitals hold 9.05 electrons, and dxy + dx²−y² − (dxz + dyz)/2 − dz² is −0.01, with z along the axis of Vzz. These counts move charge from anions to cations, so they compare only between sites with like neighbours, and to about 0.03 electron. A positive imbalance makes Vzz more positive, but uneven p orbitals, which aren't counted, often outweigh it.", "The gradient at Pt is what is left of large parts that cancel.", "At H, a coarser mesh of k-points may change the gradient by up to a quarter, or by 0.04 × 10²¹ V/m² where it is small.", "Where the asymmetry is near 1, Vzz's sign and axis say little.", "The remaining notes are on the crystal's structure and ground state.", "The magnetic order is undecided, since the lowest states are too close to rank with confidence.", "A distortion to a lower symmetry strains the crystal by up to 0.6% and shifts atoms by up to 0.02 Å, which is averaged out in the structure that is given."]}, "run_times": {"this_property": ["r²SCAN single point with electric field gradients (12 atoms, 968 k-points, spin-polarised): 3.9 min on 16 vCPUs (Intel Xeon).", "r²SCAN single point with electric field gradients on a coarser k-mesh as a check (12 atoms, 486 k-points, spin-polarised): 3.0 min on 16 vCPUs (Intel Xeon).", "r²SCAN single point, with its SCF unconverged (12 atoms, 486 k-points, spin-polarised): 3.7 h on 16 vCPUs (Intel Xeon).", "r²SCAN single point (12 atoms, 486 k-points, spin-polarised): 27 min on 32 vCPUs (AMD EPYC).", "Together these used 76 vCPU-hours."]}}